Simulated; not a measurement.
{"formula": "Hf2FeAs2", "space_group": "P6_3/mmc", "property": "Bader charges", "method": {"name": "r²SCAN, with Bader's analysis of the density", "program": "our DFT code", "known_error": "In our tests on over 100 crystals, our DFT code's and VASP's mean charges of an element differed by 0.01 e in the median, and by about 0.3 e at most, in perchlorates, where our DFT code's match a calculation with all the electrons."}, "notes": ["Sites are numbered by element in the order of the structure's list, and are given only where an element's atoms differ by 0.05 e or more.", "A Bader charge is not an oxidation state: in a salt it's usually smaller, and in an alloy it also counts how the atoms share the space.", "Our own script averages the atoms' charges, and gives any maximum of the density on a bond between two like atoms of a non-metal or metalloid to those atoms.", "Electrons between the atoms, as in an electride, count as an atom's unless the density has a maximum there.", "The values leave out spin–orbit coupling.", "The remaining notes are on the crystal's structure and ground state.", "r²SCAN puts the magnetic metals Cr, Fe and Co too low in energy beside many of their compounds, so one that has been made can seem unstable, most of all where that element is among its competing phases.", "A non-collinear magnetic order, of which none was calculated, may be lower.", "r²SCAN can give a metal moments that are too large, or that the real one lacks, and can choose the wrong order."], "caution": "The crystal's structure or ground state is in some doubt; see the notes after the results.", "values": {"mean_charges_e": {"Hf": 1.62, "Fe": -0.36, "As": -1.44}, "charges_of_unlike_sites_e": {"As1": -1.64, "As2": -1.24}, "mean_basin_volumes_Å3": {"Hf": 14.0, "Fe": 12.9, "As": 22.2}}, "structure": {"cell": {"a": 4.043, "c": 12.076}, "sites": [["Hf", "4f", "1/3", "2/3", 0.6175], ["Fe", "2b", 0, 0, 0.25], ["As", "2a", 0, 0, 0], ["As", "2c", "1/3", "2/3", 0.25]], "relaxed_in": "r²SCAN", "starting_structure": "a calculated one from the Alexandria database"}, "ground_state": {"method": "r²SCAN", "program": "our DFT code", "energy_above_hull_meV_per_atom": 174, "magnetic_order": "antiferromagnetic"}, "notes_on_the_results": {"notes": ["The remaining notes are on the crystal's structure and ground state.", "In its magnetic order, a distortion strains the crystal by up to 0.2% and shifts atoms by up to 0.02 Å, which is averaged out in the structure that is given."]}, "run_times": {"this_property": ["Our DFT code, r²SCAN single point with Bader charges (40 atoms, 144 k-points, spin-polarised): 7.8 min on 16 vCPUs (Intel Xeon)."]}}